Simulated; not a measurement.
{"formula": "HfS2", "space_group": "P2_1/m", "property": "infrared spectrum", "method": {"name": "r²SCAN, from the harmonic vibrations at Γ and the Born charges", "program": "dft", "known_error": "In our tests of r²SCAN on 200 measured infrared and Raman lines of 41 crystals, half of the frequencies were within 1.6% and nine in ten within 7%, soft ones worst, but no intensity was compared with a measurement."}, "notes": ["By symmetry, the optical modes are 6Ag + 3Bg, seen in Raman spectra alone; and 2Au + 4Bu, seen in infrared spectra alone.", "Only a few kinds of bond are examined in naming a mode's motion, so it may also stretch others.", "The lines are at their harmonic, transverse frequencies. Stability away from Γ wasn't calculated. Intensities are areas, averaged over directions and for a mole of the formula as it's written. A relative one has the largest as 100, and is null where symmetry forbids the line. Brackets give the direction of the field that is absorbed. Only the main shares of the kinetic energy are given.", "The values leave out spin–orbit coupling.", "The remaining notes are on the crystal's structure and ground state.", "The gap in r²SCAN is typically 20 to 30% too narrow, by our tests."], "values": {"infrared_active_lines": 6, "strongest_line_cm-1": 232, "its_intensity_km_per_mol": 583, "total_intensity_km_per_mol": 1447, "highest_polar_longitudinal_frequency_cm-1": 368, "lines": [{"frequency_cm-1": 88, "symmetry": "Bg", "relative_intensity": null, "raman_active": true, "kinetic_energy": "Hf 93%"}, {"frequency_cm-1": 90, "symmetry": "Ag", "relative_intensity": null, "raman_active": true, "kinetic_energy": "Hf 96%"}, {"frequency_cm-1": 135, "symmetry": "Ag", "relative_intensity": null, "raman_active": true, "kinetic_energy": "Hf 77%, S 23%"}, {"frequency_cm-1": 200, "symmetry": "Au (∥ b)", "relative_intensity": 28, "raman_active": false, "kinetic_energy": "S 89%"}, {"frequency_cm-1": 212, "symmetry": "Bu (⊥ b)", "relative_intensity": 30, "raman_active": false, "kinetic_energy": "S 96%", "motion": "stretches Hf–S"}, {"frequency_cm-1": 232, "symmetry": "Bu (⊥ b)", "relative_intensity": 100, "raman_active": false, "kinetic_energy": "S 74%, Hf 26%", "motion": "stretches Hf–S"}, {"frequency_cm-1": 236, "symmetry": "Bg", "relative_intensity": null, "raman_active": true, "kinetic_energy": "S 97%"}, {"frequency_cm-1": 247, "symmetry": "Ag", "relative_intensity": null, "raman_active": true, "kinetic_energy": "S 81%, Hf 19%"}, {"frequency_cm-1": 254, "symmetry": "Au (∥ b)", "relative_intensity": 57, "raman_active": false, "kinetic_energy": "S 85%, Hf 15%", "motion": "stretches Hf–S"}, {"frequency_cm-1": 267, "symmetry": "Bu (⊥ b)", "relative_intensity": 28, "raman_active": false, "kinetic_energy": "S 77%, Hf 23%"}, {"frequency_cm-1": 304, "symmetry": "Ag", "relative_intensity": null, "raman_active": true, "kinetic_energy": "S 98%", "motion": "stretches Hf–S"}, {"frequency_cm-1": 310, "symmetry": "Bg", "relative_intensity": null, "raman_active": true, "kinetic_energy": "S 96%"}, {"frequency_cm-1": 316, "symmetry": "Ag", "relative_intensity": null, "raman_active": true, "kinetic_energy": "S 96%"}, {"frequency_cm-1": 343, "symmetry": "Ag", "relative_intensity": null, "raman_active": true, "kinetic_energy": "S 97%", "motion": "stretches Hf–S"}, {"frequency_cm-1": 361, "symmetry": "Bu (⊥ b)", "relative_intensity": 5, "raman_active": false, "kinetic_energy": "S 100%"}]}, "structure": {"cell": {"a": 5.064, "b": 3.813, "c": 6.559, "beta": 107.84}, "sites": [["Hf", "2e", 0.1412, 0.25, 0.274], ["S", "2e", 0.7253, 0.25, 0.4321], ["S", "2e", 0.7335, 0.25, 0.9334]], "relaxed_in": "r²SCAN", "starting_structure": "a calculated one from the Alexandria database"}, "ground_state": {"method": "r²SCAN", "program": "dft", "energy_above_hull_meV_per_atom": 80, "magnetic_order": "none"}, "notes_on_the_results": {"notes": ["The Born charges, as means over directions and each element's atoms, are 4.65 for Hf and −2.33 for S. A line's dipole needn't follow from the mean Born charges, since their principal values run from 3.68 to 5.42 for Hf and from −3.03 to −0.90 for S.", "The remaining notes are on the crystal's structure and ground state.", "The crystal lies 80 meV per atom above another structure of this formula, one from the Materials Project in space group P-3m1."]}, "run_times": {"this_property": ["r²SCAN DFPT Γ-point phonons, permittivity and Born charges with their ground state (6 atoms, 120 k-points, further k-points of its own for the field's response): 29 s on 16 vCPUs (Intel Xeon)."]}}